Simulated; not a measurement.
{"formula": "In6IrCl10", "space_group": "P-1", "property": "electric field gradients and quadrupole couplings", "method": {"name": "r²SCAN+rVV10", "program": "dft", "known_error": "These runs use's own PAW data, which differ from the ground state's."}, "notes": ["The gradients are for atoms at rest. Vzz is the tensor's principal value of largest size. A coupling is the size of eQVzz/h, for the isotope's tabulated quadrupole moment Q (Stone, IAEA, INDC(NDS)-0833, 2021). A site's number counts its element's sites in the structure's order.", "Spin–orbit coupling is left out, which can move the gradients at and beside In and Ir. In our tests it moved some heavy elements' by next to nothing, and Bi's in Bi₂Se₃ by over half."], "caution": "Some of these results are doubtful; see the notes after them.", "structure": {"cell": {"a": 7.054, "b": 8.267, "c": 8.755, "alpha": 97.56, "beta": 108.05, "gamma": 99.52}, "sites": [["In", "2i", 0.0533, 0.0212, 0.3093], ["In", "2i", 0.1062, 0.718, 0.9885], ["In", "2i", 0.3855, 0.1549, 0.1386], ["Ir", "1a", 0, 0, 0], ["Cl", "2i", 0.0459, 0.7997, 0.4812], ["Cl", "2i", 0.1969, 0.5321, 0.1909], ["Cl", "2i", 0.3226, 0.6102, 0.8206], ["Cl", "2i", 0.4251, 0.2027, 0.4443], ["Cl", "2i", 0.4238, 0.0858, 0.8279]], "relaxed_in": "r²SCAN+rVV10", "starting_structure": "a guess, made by putting other elements into another crystal's structure, and relaxing or resizing it with learned potentials"}, "values": {"sites": {"In1": {"Vzz_1e21_V_per_m2": -20.7, "asymmetry": 0.27, "isotope": "115In", "quadrupole_coupling_size_MHz": 386, "highest_NQR_line_MHz": 63.9}, "In2": {"Vzz_1e21_V_per_m2": -21.6, "asymmetry": 0.25, "isotope": "115In", "quadrupole_coupling_size_MHz": 404, "highest_NQR_line_MHz": 67.0}, "In3": {"Vzz_1e21_V_per_m2": -16.3, "asymmetry": 0.37, "isotope": "115In", "quadrupole_coupling_size_MHz": 304, "highest_NQR_line_MHz": 50.1}, "Ir": {"Vzz_1e21_V_per_m2": 29.2, "asymmetry": 0.11, "Vzz_axis": "at 79° to its shortest bond (to In)", "isotope": "191Ir", "quadrupole_coupling_size_MHz": 577, "highest_NQR_line_MHz": 289}, "Cl1": {"Vzz_1e21_V_per_m2": -12.5, "asymmetry": 0.54, "isotope": "35Cl", "quadrupole_coupling_size_MHz": 24.8, "highest_NQR_line_MHz": 13.0}, "Cl2": {"Vzz_1e21_V_per_m2": -9.82, "asymmetry": 0.71, "isotope": "35Cl", "quadrupole_coupling_size_MHz": 19.4, "highest_NQR_line_MHz": 10.5}, "Cl3": {"Vzz_1e21_V_per_m2": 12.4, "asymmetry": 0.99, "isotope": "35Cl", "quadrupole_coupling_size_MHz": 24.5, "highest_NQR_line_MHz": 14.1}, "Cl4": {"Vzz_1e21_V_per_m2": -9.54, "asymmetry": 0.52, "isotope": "35Cl", "quadrupole_coupling_size_MHz": 18.9, "highest_NQR_line_MHz": 9.84}, "Cl5": {"Vzz_1e21_V_per_m2": 8.96, "asymmetry": 0.09, "isotope": "35Cl", "quadrupole_coupling_size_MHz": 17.7, "highest_NQR_line_MHz": 8.86}}}, "ground_state": {"method": "r²SCAN+rVV10", "program": "dft", "energy_above_hull_meV_per_atom": 43, "magnetic_order": "none"}, "notes_on_the_results": {"notes": ["By Löwdin's projections in the DFT code, Ir's d orbitals hold 8.32 electrons, and dxy + dx²−y² − (dxz + dyz)/2 − dz² is −0.11, with z along the axis of Vzz. These counts move charge from anions to cations, so they compare only between sites with like neighbours, and to about 0.03 electron. A positive imbalance makes Vzz more positive, but uneven p orbitals, which aren't counted, often outweigh it.", "The gradient at Ir is less sure than the known error says.", "At In1, In2, In3, Cl1, Cl2, Cl3, Cl4 and Cl5, a coarser mesh of k-points may change the gradient by up to a quarter, or by 0.04 × 10²¹ V/m² where it is small.", "Where the asymmetry is near 1, Vzz's sign and axis say little.", "The remaining notes are on the crystal's structure and ground state.", "The ground state's Fermi level lies about 0.3 eV below a gap of about 2.1 eV, with 1 hole between them for every 17 atoms.", "In our runs, under 1% of the halogen-rich crystals that began from a measured structure were metals without moments. So the real crystal may distort, split its valences or take moments, and have a gap, though HSE06 seldom opened one in such a metal's own structure."]}, "run_times": {"this_property": ["r²SCAN+rVV10 single point with electric field gradients (17 atoms, 432 k-points): 44 s on 16 vCPUs (Intel Xeon).", "r²SCAN+rVV10 single point with electric field gradients on a coarser k-mesh as a check (17 atoms, 210 k-points): 1.9 min on 4 vCPUs (Intel Xeon).", "r²SCAN+rVV10 single point (17 atoms, 210 k-points): 67 s on 16 vCPUs (Intel Xeon).", "Together these used 37 vCPU-minutes."]}}